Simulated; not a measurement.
{"formula": "AgCuGa2O4", "space_group": "P-6m2", "property": "pair of antisites", "of": {"defect": "Ag and Cu on each other's sites", "charge": 0}, "method": {"name": "r²SCAN supercell, relaxed in a fixed cell", "program": "dft", "known_error": "It wasn't checked against measurement; in our tests larger cells changed it by up to 0.52 eV, and may change it by more where the two atoms aren't neighbours or leave their sites."}, "notes": ["Two nearby atoms of unlike elements, from among Ag, Cu and Ga, were exchanged in a supercell of 96 atoms that repeats every 10.3 Å, and all atoms were relaxed in the fixed cell.", "Only the neutral defect was calculated, though in a crystal with a gap a charged one may cost less.", "The remaining notes are on the crystal's structure and ground state.", "r²SCAN binds monovalent Cu in oxides too weakly against divalent Cu and the metal, by about 0.1 eV for each Cu atom in our test against measurement. So it makes Cu₂O unstable against CuO and Cu, though the real one is stable.", "r²SCAN puts Cu's and Ag's filled d levels too high, so such a compound's gap is typically 0.8 to 1.5 eV too narrow, and can close."], "structure": {"cell": {"a": 2.976, "c": 11.924}, "sites": [["Ag", "1a", 0, 0, 0], ["Cu", "1d", "1/3", "2/3", 0.5], ["Ga", "2i", "2/3", "1/3", 0.2605], ["O", "2g", 0, 0, 0.1763], ["O", "2h", "1/3", "2/3", 0.3449]], "relaxed_in": "r²SCAN", "starting_structure": "a calculated one from the Open Quantum Materials Database"}, "values": {"energy_to_exchange_two_nearby_atoms_eV": 0.31}, "ground_state": {"method": "r²SCAN", "program": "dft", "energy_above_hull_meV_per_atom": 31, "magnetic_order": "none"}, "notes_on_the_results": {"notes": ["The cheapest pair is Ag–Cu (6.20 Å), whose exchange takes 0.31 eV.", "The mean distance to the atoms that were nearest to each site goes from 2.10 to 1.91 Å with Cu on Ag's site (2 O) and from 1.85 to 2.04 Å with Ag on Cu's site (2 O).", "The crystal's gap in r²SCAN is 0.60 eV, and the swap leaves no level deep in it, and no free electrons or holes.", "A learned potential (PET-OMat) gave DFT its first guesses, and found no other low minimum by pushing the atoms around this pair, leaving aside any in which it goes back. Also relaxed: Ag–Cu (6.88 Å), 0.11 eV higher. Further pairs were relaxed only with that potential, which puts Cu–Ga (3.33 Å) and Ag–Ga (3.55 Å) higher, though it can misrank them."]}, "run_times": {"this_property": ["The learned potential PET-OMat, relaxations of a supercell with an antisite pair (96 atoms, 4 defect positions): 56 s on 16 vCPUs (AMD EPYC).", "r²SCAN relaxation in a fixed cell, 3 runs (96 atoms, 18 k-points): from 66 s (4 steps) to 1.7 min (6 steps) on 16 vCPUs (AMD EPYC), summing to 3.9 min.", "r²SCAN single point, 6 runs (96 atoms): from 79 s (18 k-points, spin-polarised) to 2.1 min (4×4×4 k-mesh) on 16 vCPUs (AMD EPYC), summing to 10 min.", "r²SCAN single point, 2 runs (8 atoms): 10 s (216 k-points) and 15 s (768 k-points) on 4 vCPUs (AMD EPYC).", "Together these used 4.1 vCPU-hours.", "Its runs, timed or not, include those on the perfect crystal."]}}